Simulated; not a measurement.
{"formula": "Ti5VRh4", "space_group": "P4/mmm", "property": "Bader charges", "method": {"name": "r²SCAN, with Bader's analysis of the density", "program": "our DFT code", "known_error": "In our tests on over 100 crystals, our DFT code's and VASP's mean charges of an element differed by 0.01 e in the median, and by about 0.3 e at most, in perchlorates, where our DFT code's match a calculation with all the electrons."}, "notes": ["Sites are numbered by element in the order of the structure's list, and are given only where an element's atoms differ by 0.05 e or more.", "A Bader charge is not an oxidation state: in a salt it's usually smaller, and in an alloy it also counts how the atoms share the space.", "Our own script averages the atoms' charges, and gives any maximum of the density on a bond between two like atoms of a non-metal or metalloid to those atoms.", "Electrons between the atoms, as in an electride, count as an atom's unless the density has a maximum there.", "The remaining notes are on the crystal's structure and ground state.", "r²SCAN can give a metal moments that are too large, or that the real one lacks, and can choose the wrong order."], "caution": "The crystal's structure or ground state is in some doubt; see the notes after the results.", "values": {"mean_charges_e": {"Ti": 1.29, "V": -0.44, "Rh": -1.5}, "charges_of_unlike_sites_e": {"Ti1": 1.45, "Ti2": 1.47, "Ti3": 1.02, "Rh1": -1.46, "Rh2": -1.54}, "mean_basin_volumes_Å3": {"Ti": 10.2, "V": 16.3, "Rh": 20.2}}, "structure": {"cell": {"a": 3.118, "c": 15.248}, "sites": [["Ti", "1a", 0, 0, 0], ["Ti", "2g", 0, 0, 0.1986], ["Ti", "2g", 0, 0, 0.3998], ["V", "1d", 0.5, 0.5, 0.5], ["Rh", "2h", 0.5, 0.5, 0.099], ["Rh", "2h", 0.5, 0.5, 0.2947]], "relaxed_in": "r²SCAN", "starting_structure": "a calculated one from the Alexandria database"}, "ground_state": {"method": "r²SCAN", "program": "our DFT code", "energy_above_hull_meV_per_atom": 40, "magnetic_order": "antiferromagnetic"}, "notes_on_the_results": {"notes": ["The remaining notes are on the crystal's structure and ground state.", "In its magnetic order, a distortion shifts atoms by up to 0.04 Å, which is averaged out in the structure that is given."]}, "run_times": {"this_property": ["Our DFT code, r²SCAN single point with Bader charges (40 atoms, 144 k-points, spin-polarised): 6.0 min on 16 vCPUs (AMD EPYC)."]}}